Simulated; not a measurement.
{"formula": "BaCoSbO5", "space_group": "C2/c", "property": "relaxed structure and formation energy", "method": {"name": "r²SCAN+U (U = 2.3 eV on Co)", "program": "dft", "known_error": "On oxides and halides with a U in our tests, it missed measured formation enthalpies by 0.03 eV per atom and volumes by 1% on average. Its competing phases and elements may have used any of our builds. Put on one zero, their energies agreed within 0.13 meV per atom in nine of ten, but about one magnetic run in fifty ended in another state."}, "notes": ["A learned potential took the relaxation's first steps, and DFT finished it. No distortion of lower symmetry was looked for, except any that an order of spins or orbitals brings, so the crystal may be unstable against one.", "The values with spin–orbit coupling rest on a further run, with no atom moved and the spins started along c. All the others leave it out.", "The hull is built from a list of measured and predicted phases of these elements, in the same method. Most of those were relaxed by a learned potential and then loosely by DFT, which in a few left the potential's cell as it was.", "The energies of the metals with a U, and of O₂, F₂ and Cl₂, each have a shift that is fitted to measured formation enthalpies.", "A label such as O1 counts that element's sites, in the structure's order.", "The formation energy is relative to bcc Ba, Co's fitted energy, rhombohedral Sb and O₂'s fitted energy.", "Our list of phases has no other structure of this formula, so none was compared.", "Its gap is called direct or indirect in the zone of the magnetic cell, which is twice as large as the crystal's primitive cell and folds its bands.", "In our tests on oxides, the gap in r²SCAN with a U missed measured ones by 0.5 eV on average, and was about as often too wide as too narrow.", "r²SCAN+U can choose the wrong magnetic order, or give one to a crystal that really has none."], "caution": "Some of these results are doubtful; see the notes after them.", "structure": {"cell": {"a": 6.879, "b": 9.625, "c": 7.419, "beta": 111.55}, "sites": [["Ba", "4e", 0, 0.3358, 0.25], ["Co", "4e", 0, 0.6866, 0.25], ["Sb", "4a", 0, 0, 0], ["O", "4e", 0, 0.0643, 0.25], ["O", "8f", 0.088, 0.1909, 0.5964], ["O", "8f", 0.1975, 0.4331, 0.9192]], "relaxed_in": "r²SCAN+U (U = 2.3 eV on Co)", "before_relaxation": {"source": "a calculated one from the Alexandria database", "space_group": "C2/c", "cell": {"a": 7.035, "b": 9.714, "c": 7.53, "beta": 112.39}, "sites": [["Ba", "4e", 0, 0.3357, 0.25], ["Co", "4e", 0, 0.687, 0.25], ["Sb", "4a", 0, 0, 0], ["O", "4e", 0, 0.0653, 0.25], ["O", "8f", 0.0881, 0.192, 0.5971], ["O", "8f", 0.1979, 0.4323, 0.9151]]}}, "values": {"formation_energy_eV_per_atom": -1.945, "energy_above_hull_meV_per_atom": 75, "band_gap_eV": 1.54, "gap_is_direct": false, "least_direct_gap_eV": 1.62, "density_g_per_cm3": 5.79, "volume_Å3_per_atom": 14.28, "magnetic_order": "antiferromagnetic", "kind_of_order_is_decided_in_this_method": true, "net_moment_μB_per_formula_unit": 0.0, "formation_energy_with_spin_orbit_eV_per_atom": -1.94, "band_gap_with_spin_orbit_eV": 1.54, "dimensions_of_bonding": 3, "is_polar": false, "nearest_neighbours_Å": {"Co–O": 1.87, "Sb–O": 1.96, "Ba–O": 2.61}, "neighbours": {"Ba": "9 O (7 at 2.61 to 2.79 and 2 at 3.35 Å) [2 more O at 3.81 Å]", "Co": "4 O (2 at 1.87 and 2 at 1.89 Å) [CoO₄ tetrahedron, angles 103 to 118°]", "Sb": "6 O (2 at 1.96, 2 at 1.98 and 2 at 2.05 Å) [SbO₆ octahedron, angles 87 to 93°]", "O1": "2 Sb at 1.96 Å (143° apart) and 1 Ba at 2.61 Å", "O2": "1 Co at 1.89 Å, 1 Sb at 1.98 Å (Co–O–Sb 132°) and 2 Ba at 2.65 and 2.79 Å", "O3": "1 Co at 1.87 Å, 1 Sb at 2.05 Å (Co–O–Sb 143°) and 2 Ba at 2.67 and 3.35 Å"}, "shortest_distances_of_other_pairs_Å": {"Ba–Co": 3.38, "Co–Sb": 3.54, "Ba–Sb": 3.62, "Sb–Sb": 3.71}, "lowest_mixture_of_other_formulas": [{"formula": "BaSb2O6", "space_group": "P-31m", "share_of_atoms": 0.422, "formation_energy_eV_per_atom": -2.174, "structure_is_from": "the Materials Project"}, {"formula": "Ba2CoSbO6", "space_group": "C2/m", "share_of_atoms": 0.312, "formation_energy_eV_per_atom": -2.268, "structure_is_by_analogy": true}, {"formula": "BaCo3O6", "space_group": "C2/m", "share_of_atoms": 0.156, "formation_energy_eV_per_atom": -1.607, "structure_is_by_analogy": true}, {"formula": "Co3O4", "space_group": "Fd-3m", "share_of_atoms": 0.109, "formation_energy_eV_per_atom": -1.309, "structure_is_from": "the Materials Project"}], "energy_above_that_mixture_meV_per_atom": 75}, "notes_on_the_results": {"notes": ["Through its 9 O, Ba shares edges with 4 Ba, 3 Co and 4 Sb, and corners with 2 Co and 2 Sb. Through its 4 O, Co shares edges with 3 Ba, and corners with 2 Ba and 4 Sb. Through its 6 O, Sb shares edges with 4 Ba, and corners with 2 Ba, 4 Co and 2 Sb (Sb–O–Sb 143°).", "Occupations of the d shells' natural orbitals, out of 1 for each spin, with U = 2.3 eV on Co: Co, majority 1.00 × 2, 0.99 × 3 and minority 0.99, 0.30 × 2, 0.21, 0.18.", "The electrons with a U may settle in several states, and this is the lowest that a search found in this cell."]}, "run_times": {"relaxation_and_ground_state": ["The learned potential PET-OMat, first guess at the structure, which DFT may not use (16 atoms): 9 s on 4 vCPUs (AMD EPYC).", "r²SCAN+U single point, 10 runs (spin-polarised): from 18 s to 26 s (both of those: 16 atoms, 45 k-points, light settings) on 4 vCPUs (AMD EPYC), summing to 3.7 min.", "r²SCAN+U single point, 10 runs (spin-polarised): from 11 s (32 atoms, 24 k-points, light settings) to 32 s (32 atoms, 90 k-points) on 16 vCPUs (AMD EPYC), summing to 2.7 min.", "r²SCAN+U search for the lowest filling of the orbitals, 2 runs (spin-polarised, light settings): 28 s (32 atoms, 8 k-points) and 1.9 min (16 atoms, 18 k-points) on 4 vCPUs (AMD EPYC).", "r²SCAN+U relaxation (16 atoms, 45 k-points, spin-polarised, 6 steps): 20 s on 16 vCPUs (AMD EPYC).", "r²SCAN+U single point (16 atoms, 45 k-points, light settings): 14 s on 4 vCPUs (AMD EPYC).", "r²SCAN+U single point with band energies, 4 runs (32 atoms, spin-polarised): from 21 s (16 k-points, bands at 12 k-points) to 3.2 min (90 k-points, bands at 71 k-points) on 16 vCPUs, summing to 5.2 min.", "r²SCAN+U+SOC single point with band energies (32 atoms, 16 k-points, bands at 12 k-points): 8.0 min on 16 vCPUs (AMD EPYC).", "Together these used 4.8 vCPU-hours."]}}